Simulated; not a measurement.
{"material": "amorphous SiO₂/largely crystalline HfO₂ with an oxide layer of 75% Sr and 25% Sn", "family": "dipole layers between amorphous silica and largely crystalline hafnia", "design": {"dopant": "Sr", "codopant": "Sn", "share": 25}, "added_cations_1e14_per_cm2": {"Sn": 1.81, "Sr": 5.44}, "method": "Learned potentials made this structure. NEP89 quenched the two films, and PET-MAD relaxed them, and then, with every mass set to 25 u, melted the middle of the stack at 5000 K, held it at 3200 K for 4.5 ps, cooled it to 1400 K in 9 ps and then to 100 K, and relaxed it. r²SCAN at 500 eV (PAW, Γ point, dipole correction) then relaxed it for up to 12 steps, towards 0.12 eV/Å. Atoms tagged 0 stayed where the potentials put them, and those tagged 2 moved as one body. The undoped stacks' and crystalline oxides' values were calculated beforehand in the DFT code, with the same PAW files. A threshold shift is the vacuum step of a blank, which is the same stack with a layer of HfO₂, less this stack's.", "check_against_measurements": "This method missed its check: for six elements, differences between mean shifts were 0.32 V off, where 0.25 was allowed and predicting no change gives 0.44. That supports a large change's direction, and not its size. The other quantities are unchecked. No measured shift was compared for Sn. Measured with Sr alone, in other stacks: the most negative of five caps of unknown dose (Kirsch et al., Applied Physics Letters, 2008), whose shifts were 0.25 to 0.6 V in size (Sivasubramani et al., VLSI Symposium 2007).", "limits": "There is no silicon channel, gate metal or fixed charge, and the layer was put at the interface by hand. The potentials have no explicit long-range electrostatics. PET-MAD's energies favour large dipoles more than r²SCAN's do, so it probably exaggerates differences between layers. The slab's free faces can set its gap. The melt's height is fixed by an assumed volume for each oxide, which the added thickness mostly repeats.", "note": "This is one small glass. Its step scatters from glass to glass by 0.6 to 1.2 V, depending on the layer, so only the mean of many is a prediction. A state's shares are as the DFT code divides it among the atoms, and another division would give other shares.", "zero_of_the_shifts": "The blank only adds HfO₂ to HfO₂, which should shift nothing, yet its vacuum step lies 0.26 ± 0.05 V from that of the stack with no layer, for an unknown cause. So the zero of these shifts is unsure by about that much, and those from the blank were mostly more negative than the measured ones.", "threshold_shift_of_all_cells_V": {"mean": -0.89, "standard_error": 0.088, "cells": 121, "mean_from_the_stack_with_no_layer": -0.623}, "r2SCAN": {"vacuum_step_hafnia_less_silica_eV": -0.65, "slab_gap_eV": 3.765, "highest_filled_state_shares": {"O": 0.95, "Si": 0.0, "Hf": 0.01, "Sr": 0.02, "Sn": 0.01}, "lowest_empty_state_shares": {"O": 0.6, "Si": 0.07, "Hf": 0.03, "Sr": 0.04, "Sn": 0.26}, "threshold_shift_V": -0.764, "largest_force_left_eV_per_angstrom": 0.082, "dopants": {"Sn": {"effective_coordination_number": 4.63, "oxygen_bond_angstrom": 2.033, "share_of_its_oxygens_on_Si": 0.33, "share_of_its_oxygens_on_Hf": 0.33}, "Sr": {"effective_coordination_number": 5.79, "oxygen_bond_angstrom": 2.539, "share_of_its_oxygens_on_Si": 0.43, "share_of_its_oxygens_on_Hf": 0.54}}, "Si_O_Si_bridges": 44, "oxygens_on_one_Si": 8, "O_O_bonds": 0}, "structure_from_the_learned_potentials": {"cell_angstrom": [10.5, 10.5, 29.0], "elements": "O O O O O Si Si O Si Si Si O Si Si O O O Si O Si Si O O Si Si Si O O O O O Si O O O O O O O O Si O O O Si O O O O O O O O Si O O O Si Si O Si Si Si O Si O Si O O O O O Hf O O O Hf O Hf O O O O O O O Hf O O O Hf Hf O O O O Hf O O O O O O Hf Hf O Hf O Hf O O Hf O O Hf Hf O O Hf O Hf O Hf O Hf O Hf O O Hf O Hf O O Hf O O O O O O O Hf Hf O O Sr Sr O O Sr Sn Sn Sr O O Sr O O Sr O O", "tags": "101011000000111100101101001100010011001110100001010111001011010010110110211222221212112212212221212111111112222111222112211211122212121221211211111111111111111111", "positions_angstrom": [[10.24, 10.149, 9.856], [6.463, 9.793, 5.226], [10.353, 5.426, 12.838], [7.145, 3.904, 5.606], [4.947, 5.52, 12.095], [9.407, 0.745, 8.999], [5.062, 9.721, 6.064], [4.737, 3.018, 6.15], [2.286, 0.317, 6.143], [1.471, 7.931, 7.412], [6.609, 5.971, 8.499], [3.157, 4.156, 7.88], [2.521, 7.149, 14.824], [3.672, 4.591, 11.61], [1.188, 8.055, 8.988], [1.0, 7.23, 15.372], [5.326, 6.929, 8.124], [5.747, 4.28, 6.341], [3.561, 8.129, 15.578], [3.699, 2.698, 7.339], [0.4, 8.645, 10.278], [4.586, 3.416, 10.892], [3.79, 0.089, 5.507], [6.49, 5.889, 11.662], [8.681, 3.822, 6.174], [6.807, 9.943, 8.493], [1.705, 9.134, 11.209], [4.232, 8.252, 11.233], [4.597, 8.189, 5.954], [6.177, 4.528, 7.892], [0.676, 4.201, 8.518], [3.949, 2.185, 10.08], [8.748, 3.639, 7.794], [8.982, 10.395, 5.286], [2.455, 7.453, 13.181], [6.718, 5.776, 10.073], [1.889, 9.407, 6.855], [8.011, 6.479, 7.778], [9.829, 2.158, 9.701], [7.77, 0.643, 9.058], [2.166, 4.139, 9.178], [4.516, 2.015, 8.558], [9.814, 3.075, 12.535], [9.978, 0.842, 7.503], [9.97, 1.032, 5.887], [5.452, 10.163, 7.603], [8.366, 7.775, 5.464], [2.346, 2.613, 9.878], [2.732, 6.909, 7.16], [9.881, 7.777, 11.056], [0.962, 0.732, 5.279], [3.354, 9.926, 13.022], [4.028, 0.932, 11.094], [2.917, 8.606, 12.139], [9.45, 2.54, 5.527], [2.49, 1.681, 7.017], [6.657, 7.486, 11.994], [7.912, 9.303, 5.804], [5.817, 8.68, 11.258], [6.395, 9.04, 9.784], [9.066, 6.73, 6.518], [9.284, 4.533, 11.987], [4.341, 6.862, 6.815], [4.889, 5.607, 5.91], [4.616, 0.419, 12.572], [9.337, 5.275, 5.836], [9.728, 3.676, 9.084], [5.923, 10.002, 12.198], [0.046, 7.358, 6.848], [2.718, 5.151, 10.335], [9.303, 4.579, 10.351], [7.828, 9.237, 7.438], [9.519, 9.555, 22.234], [1.304, 4.949, 18.24], [4.151, 7.908, 18.111], [0.132, 0.805, 21.955], [6.851, 7.805, 23.325], [5.699, 2.555, 23.765], [4.26, 2.553, 22.245], [2.891, 9.547, 23.707], [9.479, 9.469, 20.074], [0.447, 6.056, 23.77], [4.115, 4.523, 17.857], [5.7, 6.058, 23.765], [4.169, 2.609, 20.043], [6.755, 7.588, 18.311], [6.852, 4.306, 23.33], [2.89, 6.05, 23.718], [4.103, 9.545, 20.107], [0.133, 4.303, 21.958], [9.517, 2.555, 22.237], [2.769, 7.92, 19.545], [2.854, 0.804, 21.76], [5.38, 4.303, 21.949], [2.891, 2.546, 23.724], [1.257, 7.596, 18.222], [9.518, 6.055, 22.233], [1.772, 2.409, 19.116], [0.448, 2.552, 23.774], [9.178, 2.528, 20.048], [6.574, 1.104, 18.54], [0.927, 10.378, 16.444], [9.255, 7.966, 17.832], [4.436, 6.384, 16.708], [0.118, 6.107, 16.921], [6.113, 9.436, 16.559], [0.194, 9.46, 18.104], [5.381, 7.801, 21.939], [4.262, 6.051, 22.244], [2.857, 7.791, 21.759], [8.139, 2.559, 23.702], [8.182, 7.896, 19.638], [9.419, 0.551, 18.057], [3.48, 6.087, 20.097], [1.6, 7.8, 23.344], [1.598, 4.3, 23.35], [8.107, 4.305, 21.746], [1.657, 9.846, 19.405], [5.516, 9.551, 18.443], [8.107, 0.809, 21.745], [6.848, 0.806, 23.328], [9.112, 6.129, 20.133], [2.945, 0.926, 19.605], [8.139, 9.556, 23.695], [2.759, 4.298, 19.371], [9.163, 4.647, 17.711], [8.215, 0.702, 19.594], [2.855, 4.293, 21.766], [0.449, 9.553, 23.772], [4.264, 9.552, 22.236], [6.063, 2.907, 16.336], [1.6, 0.801, 23.346], [8.997, 1.972, 15.451], [0.135, 7.806, 21.95], [8.444, 4.322, 19.523], [5.7, 9.555, 23.758], [8.139, 6.059, 23.697], [4.081, 0.717, 17.927], [8.11, 7.803, 21.743], [6.951, 9.541, 19.884], [6.193, 6.445, 15.916], [5.378, 0.805, 21.943], [5.416, 2.777, 18.119], [7.632, 7.926, 16.408], [3.17, 5.72, 15.281], [0.042, 10.065, 13.302], [7.858, 4.359, 15.548], [3.226, 0.111, 15.524], [0.37, 4.506, 15.615], [7.713, 5.036, 12.397], [9.785, 7.76, 13.491], [0.903, 3.855, 13.835], [10.112, 0.429, 14.97], [0.19, 2.676, 17.315], [8.62, 9.414, 15.347], [1.255, 1.932, 14.353], [6.85, 0.854, 15.334], [6.631, 3.995, 19.065], [2.632, 4.064, 12.724], [0.906, 1.14, 11.809], [8.917, 6.545, 15.689], [4.903, 1.292, 13.838]]}, "structure_after_r2SCAN": {"cell_angstrom": [10.5, 10.5, 29.0], "elements": "O O O O O Si Si O Si Si Si O Si Si O O O Si O Si Si O O Si Si Si O O O O O Si O O O O O O O O Si O O O Si O O O O O O O O Si O O O Si Si O Si Si Si O Si O Si O O O O O Hf O O O Hf O Hf O O O O O O O Hf O O O Hf Hf O O O O Hf O O O O O O Hf Hf O Hf O Hf O O Hf O O Hf Hf O O Hf O Hf O Hf O Hf O Hf O O Hf O Hf O O Hf O O O O O O O Hf Hf O O Sr Sr O O Sr Sn Sn Sr O O Sr O O Sr O O", "tags": "101011000000111100101101001100010011001110100001010111001011010010110110211222221212112212212221212111111112222111222112211211122212121221211211111111111111111111", "positions_angstrom": [[10.219, 10.239, 9.813], [6.463, 9.793, 5.226], [10.264, 5.692, 12.735], [7.145, 3.904, 5.606], [4.913, 5.636, 12.063], [9.368, 0.817, 8.985], [5.062, 9.721, 6.064], [4.737, 3.018, 6.15], [2.286, 0.317, 6.143], [1.471, 7.931, 7.412], [6.609, 5.971, 8.499], [3.157, 4.156, 7.88], [2.434, 7.477, 14.65], [3.645, 4.714, 11.572], [1.188, 8.092, 8.976], [0.917, 7.662, 15.164], [5.326, 6.929, 8.124], [5.747, 4.28, 6.341], [3.449, 8.535, 15.323], [3.699, 2.698, 7.339], [0.382, 8.758, 10.219], [4.559, 3.516, 10.878], [3.79, 0.089, 5.507], [6.454, 5.982, 11.644], [8.681, 3.822, 6.174], [6.807, 9.943, 8.493], [1.68, 9.319, 11.105], [4.218, 8.386, 11.143], [4.597, 8.189, 5.954], [6.177, 4.528, 7.892], [0.676, 4.201, 8.518], [3.967, 2.265, 10.066], [8.748, 3.639, 7.794], [8.982, 10.395, 5.286], [2.399, 7.604, 12.996], [6.699, 5.828, 10.069], [1.889, 9.407, 6.855], [8.011, 6.479, 7.778], [9.777, 2.229, 9.704], [7.736, 0.692, 9.013], [2.163, 4.184, 9.162], [4.516, 2.015, 8.558], [9.882, 3.304, 12.389], [9.978, 0.842, 7.503], [9.97, 1.032, 5.887], [5.452, 10.163, 7.603], [8.366, 7.775, 5.464], [2.358, 2.675, 9.875], [2.732, 6.909, 7.16], [9.839, 7.901, 10.974], [0.962, 0.732, 5.279], [3.319, 10.082, 12.918], [4.1, 0.989, 11.009], [2.893, 8.778, 12.015], [9.45, 2.54, 5.527], [2.49, 1.681, 7.017], [6.629, 7.571, 11.981], [7.912, 9.303, 5.804], [5.803, 8.773, 11.254], [6.425, 9.069, 9.791], [9.066, 6.73, 6.518], [9.263, 4.731, 11.897], [4.341, 6.862, 6.815], [4.889, 5.607, 5.91], [4.618, 0.529, 12.514], [9.337, 5.275, 5.836], [9.712, 3.74, 9.081], [5.918, 10.082, 12.204], [0.046, 7.358, 6.848], [2.709, 5.241, 10.271], [9.245, 4.729, 10.257], [7.828, 9.237, 7.438], [9.318, 10.238, 21.953], [1.136, 5.575, 18.064], [3.95, 8.582, 17.843], [-0.07, 1.488, 21.673], [6.649, 8.488, 23.044], [5.498, 3.238, 23.483], [4.058, 3.236, 21.964], [2.69, 10.23, 23.426], [9.271, 10.133, 19.805], [0.246, 6.738, 23.489], [3.968, 5.146, 17.666], [5.498, 6.741, 23.483], [4.0, 3.252, 19.773], [6.542, 8.13, 18.066], [6.65, 4.989, 23.049], [2.688, 6.733, 23.437], [3.929, 10.216, 19.834], [-0.069, 4.986, 21.676], [9.315, 3.238, 21.956], [2.591, 8.577, 19.283], [2.653, 1.486, 21.478], [5.178, 4.986, 21.667], [2.689, 3.228, 23.442], [1.051, 8.21, 18.008], [9.316, 6.738, 21.952], [1.591, 3.06, 18.92], [0.246, 3.235, 23.493], [8.994, 3.18, 19.752], [6.406, 1.729, 18.185], [0.743, 10.84, 16.245], [9.044, 8.589, 17.595], [4.366, 6.973, 16.534], [-0.017, 6.661, 16.728], [5.919, 9.982, 16.302], [-0.015, 10.054, 17.922], [5.18, 8.484, 21.658], [4.061, 6.734, 21.963], [2.656, 8.474, 21.477], [7.937, 3.242, 23.421], [7.964, 8.53, 19.37], [9.208, 1.165, 17.769], [3.328, 6.758, 19.826], [1.398, 8.483, 23.062], [1.396, 4.983, 23.069], [7.906, 4.988, 21.464], [1.482, 10.489, 19.162], [5.316, 10.208, 18.172], [7.906, 1.492, 21.464], [6.647, 1.489, 23.046], [8.926, 6.79, 19.855], [2.765, 1.574, 19.342], [7.937, 10.239, 23.414], [2.61, 4.939, 19.168], [9.0, 5.249, 17.462], [8.015, 1.362, 19.302], [2.653, 4.976, 21.485], [0.247, 10.236, 23.49], [4.063, 10.234, 21.955], [5.896, 3.575, 16.06], [1.398, 1.484, 23.064], [8.919, 2.53, 15.163], [-0.066, 8.489, 21.668], [8.25, 4.973, 19.266], [5.498, 10.238, 23.476], [7.938, 6.742, 23.416], [3.902, 1.363, 17.65], [7.908, 8.486, 21.461], [6.76, 10.196, 19.575], [6.078, 7.0, 15.646], [5.176, 1.488, 21.662], [5.225, 3.416, 17.828], [7.469, 8.496, 16.164], [3.1, 6.107, 15.2], [-0.04, 10.427, 13.183], [7.729, 4.95, 15.276], [3.054, 0.518, 15.355], [0.288, 4.99, 15.452], [7.673, 5.13, 12.365], [9.705, 8.131, 13.361], [0.838, 4.174, 13.754], [9.972, 0.915, 14.769], [-0.007, 3.244, 17.15], [8.434, 9.983, 15.115], [1.199, 2.276, 14.283], [6.739, 1.457, 15.254], [6.46, 4.591, 18.799], [2.588, 4.26, 12.683], [0.931, 1.372, 11.707], [8.789, 7.116, 15.464], [4.825, 1.525, 13.696]]}, "run_times": ["melt and quench of 2 cells with the learned potential PET-MAD, 64 runs (162 atoms): 2,131 to 4,715 s each on 4 vCPUs (AMD EPYC, Intel Xeon).", "r²SCAN relaxation, 127 runs (162 atoms): 116 to 2,075 s each on 16 vCPUs (AMD EPYC, Intel Xeon).", "HSE06 single point, 3 runs (162 atoms): 518 to 958 s each on 16 vCPUs (AMD EPYC)."]}